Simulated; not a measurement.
{"formula": "HfTiMnCo", "space_group": "F-43m", "property": "optical response and colour of a metal", "method": {"name": "r²SCAN", "program": "dft", "known_error": "In our tests on 21 metals, its reflectance near 633 nm missed the measured one by 4 percentage points in the median, but by 19 to 28 in copper, TiN and AuAl₂, and in an earlier test by 38 in VN."}, "notes": ["The spectrum is that of independent particles, without local fields or spin–orbit coupling. The free electrons' damping isn't calculated, but taken as 0.1 eV. The transitions between bands are smeared by 0.1 eV, and their lifetimes, which would smooth peaks and dips, are left out.", "A reflectance is a flat surface's at normal incidence, and the colour is that of its mirror reflection in daylight. They and ε are means over polarisations. The film is free-standing and has that mean ε, and the sunlight is AM1.5G. The sphere is far smaller than the wavelength, and a value for a range is a mean over photon energy. The dip is the lowest clear local minimum from 390 to 750 nm, and its place is only rough.", "These are the figures of the magnetic order that is given, and can change much with that order. The plasma energy and colour can be far off if the moments are false. Its magnetic order, with its orbitals, has less symmetry than the structure, and so adds to any difference between polarisations. Domains, or warmth, would average that part out.", "The lowest plasmon is taken as the first energy at which ε₁ rises through zero with an ε₂ under 2, or under 5 if that zero is sharp. The strongest peak of energy loss can lie far higher. Over 8 eV ε₁ often grazes zero, so the plasmon can be many eV wide, and another zero could have counted. Its energy hasn't been tested against measurement.", "The remaining notes are on the crystal's structure and ground state.", "r²SCAN puts the magnetic metals Cr, Fe and Co too low in energy beside many of their compounds, so one that has been made can seem unstable, most of all where that element is among its competing phases.", "r²SCAN can give a metal moments that are too large, or that the real one lacks, and can choose the wrong order."], "values": {"unscreened_plasma_energy_of_free_electrons_eV": 3.29, "lowest_plasmon_eV": 15.09, "interband_onset_eV": null, "reflectance_percent": {"450 nm": 57, "550 nm": 54, "633 nm": 52, "650 nm": 52}, "permittivity_at_633_nm": {"ε1": 10, "ε2": 24}, "dip_in_reflectance": {"wavelength_nm": 670, "reflectance_percent": 52}, "interband_ε2": {"0.5 eV": 52, "0.75 eV": 50, "1 eV": 39, "1.25 eV": 30, "1.5 eV": 26, "2 eV": 25, "3 eV": 24, "5 eV": 14}, "colour_CIELAB": {"L*": 78, "a*": 0, "b*": -3, "C*": 3}, "sunlight_absorbed_by_an_opaque_piece_percent": 43, "daylight_through_a_10_nm_film_percent": 17, "absorption_of_a_small_sphere_in_water_um2_per_um3": {"400 to 700 nm": 9.1, "700 to 1350 nm": 4.4}, "mean_interband_ε2_from_800_to_2500_nm": 39}, "structure": {"cell": {"a": 6.112}, "sites": [["Hf", "4a", 0, 0, 0], ["Ti", "4b", 0.5, 0.5, 0.5], ["Mn", "4c", 0.25, 0.25, 0.25], ["Co", "4d", 0.75, 0.75, 0.75]], "relaxed_in": "r²SCAN", "starting_structure": "a calculated one from the Alexandria database"}, "ground_state": {"method": "r²SCAN", "program": "dft", "energy_above_hull_meV_per_atom": 85, "magnetic_order": "antiferromagnetic"}, "notes_on_the_results": {"notes": ["The mean ε₁ first rises through zero at 0.42 eV, but with an ε₂ of 63 that is too damped to count as a plasmon. The lowest zero that is sharp, or has little loss, is the plasmon at 15.09 eV.", "Up to 8 eV, the mean ε₂ of the transitions between bands has local peaks of 56 at 0.6 eV and 14 at 5.0 eV. It is already over 1 at 0.3 eV, the lowest energy that is looked at, so no onset is given. A clear window, in which it stays under 1 just above the plasmon, is looked for only where the plasmon lies under 5 eV.", "Between 0.5 and 5 eV, a small sphere of it in water absorbs with its most prominent peak at 4.42 eV, where its cross-section for each volume is 44 μm² per μm³ and ε is −2.1 + 11i for the polarisation that absorbs most. The sphere's plasmon needs ε₁ near −3.5 and a small ε₂.", "From 2.82 eV to 2.92 eV, ε₁ is negative for one polarisation and positive for another, and that is the widest of several such stretches. But to count as hyperbolic it has to be larger in size than ε₂ in both, and no such range is 0.05 eV wide. Within that stretch it comes nearest at 2.86 eV, where ε is −1.2 + 26i along c and 0.97 + 26i along b."]}, "run_times": {"this_property": ["r²SCAN single point with independent-particle optics (8 atoms, 768 k-points, 384-point k-mesh for the optics, 148 bands, k·p interpolation between the k-points, spin-polarised): 6.9 min on 4 vCPUs (Intel Xeon)."]}}